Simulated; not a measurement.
{"step": "AlH(CH3)Cl* → AlHCl* + CH3*", "face": "Al₃Ti(110)", "about": "Part of a network of reactions for the thermal atomic layer deposition of Al3Ti on itself. The slab was cut from the crystal at rev-vdW-DF2's lattice (a = 3.833, c = 8.610 Å), and is 8.1 Å thick, with its lowest 57% of atoms held and Al outermost. In rev-vdW-DF2 it had the lowest surface energy of 23 endings of 9 low-index faces that aren't polar, each in its smallest cell, at chemical potentials midway between those of the film's equilibria with its two neighbouring solids. In rev-vdW-DF2's tests of this slab with Cl, CO and an adatom, a finer k-mesh than the energies' moved an energy of adsorption by up to 0.03 eV (1.9%), a wider cell (where the site was the same) by 0.007 eV (0.5%), and more held layers by 0.07 eV (4.5%), where the percentages are of those energies' mean size.", "method": "Plane-wave PAW DFT in our DFT code. rev-vdW-DF2 made the structures and vibrations, from starts that learned potentials proposed, and r²SCAN+rVV10, optB88-vdW and RPBE are single points on those structures. optB88-vdW is close kin to rev-vdW-DF2, so their agreement shows little, and RPBE has no dispersion, so it binds large fragments too weakly. A star marks what is adsorbed. Each fragment is alone in its cell on a clean face, where a film that grows is crowded and rough. Energies are electronic, with no zero-point energy unless they say so. The slab is Al66Ti18, with its lowest 48 atoms held, in a cell of 1.40 nm² by 25 Å, with a dipole correction. Its k-mesh is 2×2 shifted for structures and 3×3 shifted for energies, which are extrapolated from a Gaussian smearing of 0.2 eV. Each energy had a search for lower electronic states. rev-vdW-DF2's also tested for a magnet, and the other methods have spin only where it found one. Wavenumbers are with the slab held still, so by the reduced mass the stretch of a bond to one of its atoms is too low, by up to about half where that atom is much the lighter. Reactants and products are each at their lowest found, and apart, from runs that aren't among those timed here. Free molecules and solids were relaxed in rev-vdW-DF2 too, in cells and meshes of their own, and each method has one cutoff for them and the slab. Atoms count as bonded within 1.22 times the sum of their covalent radii plus 0.1 Å, and hollows of different stacking aren't told apart.", "search": "The learned potential PET-MAD began 18 scans and 40 guesses with the bonds half made, and refined the lowest, which it also tried at 24 other places. Another learned potential climbed from 32 copies of the lowest tops. DFT tried 2 of the lowest paths, and a lower one may exist. Moves between sites and conformers are taken to be faster than the step. One calculator jumped between all these structures, which is the likely cause of any warning on its trajectory's energy.", "known_errors": ["Against 15 barriers of small molecules on Ru, Rh, Ir and NiAl, derived from measurements (three are those of functionals that match molecular beams, one of them RPBE), the mean absolute error was 0.41 eV (46% of the mean size) in rev-vdW-DF2, 0.50 (55%) in r²SCAN+rVV10, 0.35 (39%) in optB88-vdW and 0.16 (18%) in RPBE. On average rev-vdW-DF2 put the 7 from the gas 0.56 eV (77%) too low, the 5 splittings on the surface 0.29 eV (31%) too low and the 3 recombinations 0.28 eV (22%) too high. In rev-vdW-DF2, 29 differences between them of over 0.2 eV (0.87 on average) were 58% off, and 86% had the right sign. So rev-vdW-DF2 missed our pass mark (0.2 eV and 25%, with differences under 50% off and 85% right in sign). RPBE met it. Trends between faces are barely tested. No measured case had a halogen, a precursor or a large ligand, or was on Mo or a silicide.", "In all 26 whole reactions that were checked against tabulated enthalpies (of metal halides, carbonyls and RuO₄), all four methods put the way from the gaseous precursor to the film too far uphill, by a mean 1.6 to 1.9 eV a molecule (47% to 57% of the mean size). Their spread doesn't show this error, and how it's shared among the steps is unknown.", "A random 162 steps were searched again on PET-MAD alone, about three times as hard and from another seed. In rev-vdW-DF2 its top was over 0.1 eV lower (about 14% of a typical barrier) in 24, and that much higher in 11. Only 10 of the lower ones were converged saddles that lead to the products, and those were at most 0.5 eV lower.", "As a test of the program alone, VASP made r²SCAN+rVV10 single points on the same structures for 1099 steps of smaller fragments without spin. Its barriers differed from our DFT code's by a mean 0.004 eV (0.6% of their mean size), and by at most 0.03."], "outcome": "The top is a saddle that was converged on DFT's forces, with a negative curvature along its mode. DFT relaxations from its two sides gave the structures before and after it. Those could stop at 0.05 eV/Å, so either may be a shelf and no true minimum. The saddle's mode hardly changes the reacting Al–C distance, so it's mainly another motion, such as a turn, a slide or an approach to the slab.", "top_above_the_reactants_eV": {"rev-vdW-DF2": 0.56, "r²SCAN+rVV10": 0.64, "optB88-vdW": 0.56, "RPBE": 0.58, "range": "0.08 eV, 14% of their mean size (0.08 eV without RPBE)"}, "top_above_the_free_molecule_eV": {"rev-vdW-DF2": -1.22, "r²SCAN+rVV10": -1.33, "optB88-vdW": -1.2, "RPBE": -0.55, "range": "0.78 eV, 73% of their mean size (0.13 eV without RPBE)", "signs": "agree"}, "reaction_energy_eV": {"rev-vdW-DF2": 0.46, "r²SCAN+rVV10": 0.5, "optB88-vdW": 0.45, "RPBE": 0.34, "range": "0.16 eV, 37% of their mean size (0.05 eV without RPBE)", "signs": "agree"}, "rates": {"about": "By transition-state theory, at kT/h over the highest in free energy of the top and the two sides, with no tunnelling, diffusion or count of equivalent paths. Where two fragments meet, a constant is per site, and is to be multiplied by both coverages. The adsorbate's atoms vibrate harmonically on a rigid slab, with imaginary modes and those under 50 cm⁻¹ raised to that, which understates the entropy of what is loosely bound.", "°C": [200, 300, 400], "forward": {"rev-vdW-DF2_zero_point_change_to_the_top_eV": -0.03, "rev-vdW-DF2_prefactor_over_the_top_at_300_°C_per_s": "4.5e+12", "log10_rate_constant_per_s": {"rev-vdW-DF2": [6.9, 7.9, 8.7], "r²SCAN+rVV10": [6.1, 7.3, 8.1], "optB88-vdW": [7.0, 8.0, 8.7], "RPBE": [6.7, 7.8, 8.6], "range": [0.9, 0.7, 0.6], "range_without_RPBE": [0.9, 0.7, 0.6]}}, "backward": {"rev-vdW-DF2_zero_point_change_to_the_top_eV": -0.01, "rev-vdW-DF2_prefactor_over_the_top_at_300_°C_per_s": "8.2e+11", "log10_rate_constant_per_s": {"rev-vdW-DF2": [10.9, 11.1, 11.2], "r²SCAN+rVV10": [10.6, 10.9, 11.0], "optB88-vdW": [10.9, 11.1, 11.2], "RPBE": [9.5, 10.0, 10.3], "range": [1.4, 1.1, 0.9], "range_without_RPBE": [0.3, 0.2, 0.2]}}, "from_the_gas": {"about": "Of an ideal gas that is trapped at every collision, and then either leaves or takes this step, on 15 sites a nm².", "collisions_per_site_and_s_at_10_Pa": [9100.0, 8300.0, 7600.0], "log10_chance_per_collision": {"rev-vdW-DF2": [0.0, 0.0, 0.0], "r²SCAN+rVV10": [0.0, 0.0, 0.0], "optB88-vdW": [0.0, 0.0, 0.0], "RPBE": [-0.1, -0.4, -0.9], "range": [0.1, 0.4, 0.9], "range_without_RPBE": [0.0, 0.0, 0.0]}}}, "in_rev-vdW-DF2": {"apart": {"AlH(CH3)Cl*": "Al to 4 Al and 1 Ti; Cl to 1 Al; H to 1 Al", "AlHCl*": "Al to 4 Al and 1 Ti; H to 1 Al", "CH3*": "C to 1 Al"}, "along_the_path": {"before": {"eV_against_the_top_on_the_structures_mesh": -0.53, "parting_Al1–C2_Å": 1.97, "bonded": "Al to 3 Al and 1 Ti; Cl to 1 Al; H to 1 Al"}, "top": {"eV_against_the_top_on_the_structures_mesh": 0.0, "parting_Al1–C2_Å": 2.02, "bonded": "Al to 4 Al and 1 Ti; Cl to 1 Al"}, "after": {"eV_against_the_top_on_the_structures_mesh": -0.17, "parting_Al1–C2_Å": 3.1, "bonded": "Al to 4 Al and 1 Ti; C to 1 Al; Cl to 1 Al"}}, "at_the_top": {"bonds_to_the_slab_Å": {"Al1–Al(s)": [2.94, 2.97, 3.09, 3.1], "Al1–Ti(s)": [2.95], "Cl6–Al(s)": [2.31]}, "own_bonds_Å": {"Al1–C2": 2.02, "C2–H3": 1.11, "C2–H4": 1.1, "C2–H5": 1.1, "Al1–Cl6": 2.46, "Al1–H7": 1.62}, "bader_charge_e": -0.72, "bader_charges_e": {"Al1": 1.62, "C2": -0.73, "H3": 0.02, "H4": -0.01, "H5": -0.03, "Cl6": -0.87, "H7": -0.72}, "work_function_eV": {"clean": 4.3, "with_it": 4.62}, "d_band_centre_of_the_bonded_atoms_when_clean_eV": 1.23, "largest_move_of_a_slab_atom_Å": 0.13, "wavenumbers_cm-1": "51i 44 73 106 146 157 167 190 257 410 513 554 638 676 1170 1383 1396 1722 2900 2960 2991", "structure_Å": "Al1 0.00 0.00 1.66; C2 1.13 1.24 2.78; H3 0.84 0.96 3.81; H4 2.22 1.06 2.69; H5 0.96 2.33 2.70; Cl6 1.18 -2.02 2.43; H7 -1.45 -0.32 2.31; Ti(s) -0.10 -0.03 -1.28; Al(s) -1.48 -2.12 -0.03; Al(s) 1.25 2.08 0.01; Al(s) 1.28 -2.20 0.12; Al(s) -1.49 2.12 -0.04"}}, "notes": ["No barrier was sought between the gas and its adsorbed state."], "run_times": ["a search for a fragment's poses with the learned potential PET-MAD (91 atoms): 278 s on 16 vCPUs (AMD EPYC).", "a search for a step's saddles with the learned potential PET-MAD (91 atoms): 740 s on 16 vCPUs (AMD EPYC).", "rev-vdW-DF2 search for a saddle and its ends in our DFT code, with the learned potential PET-MAD choosing the steps (91 atoms): 435 s on 16 vCPUs (AMD EPYC).", "rev-vdW-DF2 relaxation of a slab in our DFT code (84 atoms): 22 s on 16 vCPUs (AMD EPYC).", "rev-vdW-DF2 single point on a slab in our DFT code, with a search for lower electronic states, 3 runs (84 to 91 atoms): 16 to 228 s each on 16 vCPUs (AMD EPYC).", "r²SCAN+rVV10 single point on a slab in our DFT code, with a search for lower electronic states, 2 runs (84 to 91 atoms): 83 to 87 s each on 16 vCPUs (AMD EPYC).", "optB88-vdW single point on a slab in our DFT code, with a search for lower electronic states, 2 runs (84 to 91 atoms): 23 to 40 s each on 16 vCPUs (AMD EPYC).", "RPBE single point on a slab in our DFT code, with a search for lower electronic states, 2 runs (84 to 91 atoms): 21 to 23 s each on 16 vCPUs (AMD EPYC).", "searches for saddles and their ends with a learned potential, and not DFT (91 atoms): 31 s on one shared H100.", "rev-vdW-DF2 force constants of an adsorbate by finite differences in our DFT code, 2 runs (91 atoms): 205 to 224 s each on 16 vCPUs (AMD EPYC)."]}